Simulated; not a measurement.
{"formula": "Cs2Sc2ZrS6", "space_group": "C2/m", "property": "effective masses", "method": {"name": "r²SCAN+rVV10 without spin–orbit coupling or phonons, as the bare bands' conductivity masses, averaged over each edge's carriers at 300 K", "program": "The DFT code and BoltzTraP2 26.3.1", "known_error": "In our tests against HSE06 with spin–orbit coupling, r²SCAN's mean masses were 8% off for the electrons of 12 semiconductors and 13% off for the holes of nine, which were mostly too light."}, "notes": ["A carrier's mass is the harmonic mean over directions.", "The distance to the next band is the least at one k-point, among the states within 0.1 eV of the edge.", "Coordinates of k are in the reciprocal axes of the conventional cell.", "The remaining notes are on the crystal's structure and ground state.", "The gap in r²SCAN+rVV10 is typically 20 to 30% too narrow, by our tests."], "values": {"electron_mass_mₑ": 0.78, "electron_masses_by_direction_mₑ": {"along b": 0.54, "at 7° from the normal to the bc plane": 0.75, "at 7° from c": 1.5}, "electron_density_of_states_mass_mₑ": 1.4, "effective_density_of_conduction_states_at_300_K_per_cm3": 4.3e+19, "conduction_bottom_at": "zone-boundary point k = (0, 1, 0)", "distance_to_the_next_conduction_band_eV": 0.35, "hole_mass_mₑ": 0.71, "hole_masses_by_direction_mₑ": {"along a": 0.46, "along b": 0.49, "normal to the ab plane": 44}, "hole_density_of_states_mass_mₑ": 2.0, "effective_density_of_valence_states_at_300_K_per_cm3": 7.3e+19, "valence_top_at": "Γ", "distance_to_the_next_valence_band_eV": 0.0}, "structure": {"cell": {"a": 6.508, "b": 11.279, "c": 8.428, "beta": 105.07}, "sites": [["Cs", "4g", 0, 0.167, 0], ["Sc", "4h", 0, 0.3331, 0.5], ["Zr", "2c", 0, 0, 0.5], ["S", "4i", 0.2739, 0, 0.3264], ["S", "8j", 0.2247, 0.1649, 0.6738]], "relaxed_in": "r²SCAN+rVV10", "starting_structure": "a calculated one from the Alexandria database"}, "ground_state": {"method": "r²SCAN+rVV10", "program": "dft", "energy_above_hull_meV_per_atom": 0, "magnetic_order": "none"}, "run_times": {"this_property": ["r²SCAN+rVV10 single point with band energies, 6 runs (11 atoms, 30 k-points): from 8 s (bands at 55 k-points) to 24 s (bands at 320 k-points) on 16 vCPUs, summing to 72 s.", "BoltzTraP2, band interpolation and Boltzmann transport (11 atoms, 6 bands, 741 irreducible k-points): 25 s on 4 vCPUs (Intel Xeon).", "Together these used 21 vCPU-minutes."]}}